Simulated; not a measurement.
{"formula": "Cs2SO4", "space_group": "Pnma", "property": "the optical frequencies, with the atoms that move in each", "method": {"name": "lattice dynamics at Γ, starting from the crystal as relaxed in PBE0", "program": "our DFT code", "run_in": "PBE0", "as_run": ["Our DFT code calculated the vibrations at Γ by perturbation theory in PBE0, for the relaxed crystal. The force constants come from a coarser k-mesh than usual, and are corrected by the change that r²SCAN shows between the two."], "in_general": "The harmonic frequencies at the zone centre of the primitive cell are calculated in the ground state's own method and magnetic order, for a metal or an insulator. They leave out the longitudinal shift, anharmonicity and the rest of the zone, so they can't show that a crystal is stable. Against 15 or more crystals' measurements, r²SCAN's and HSE06's highest frequency was typically 2 or 3% off, more if soft. Our DFT code gives the force constants, or VASP the forces on displaced atoms, from which our own scripts take them. The scripts impose the crystal's symmetry and the acoustic sum rule, and find the modes."}, "notes": ["Our DFT code calculated the vibrations at Γ by perturbation theory in PBE0, for the relaxed crystal. The force constants come from a coarser k-mesh than usual, and are corrected by the change that r²SCAN shows between the two."], "structure": {"cell": {"a": 8.384, "b": 6.289, "c": 11.073}, "sites": [["Cs", "4c", 0.0091, 0.25, 0.1971], ["Cs", "4c", 0.3284, 0.25, 0.91], ["S", "4c", 0.2611, 0.25, 0.5832], ["O", "4c", 0.2048, 0.25, 0.4561], ["O", "4c", 0.4369, 0.25, 0.5872], ["O", "8d", 0.199, 0.0577, 0.6446]], "relaxed_in": "PBE0", "starting_structure": "a measured one from the Crystallography Open Database"}, "values": {"lowest_optical_vibration_at_Γ_in_cm⁻¹": 33, "highest_vibration_at_Γ_without_the_longitudinal_shift_in_cm⁻¹": 1163}, "notes_on_the_results": {"notes": ["Optical vibrations at Γ in cm⁻¹, each with the element that has the largest share of its kinetic energy: 33 (77% Cs), 38 (90% Cs), 41 (99% Cs), 41 (71% Cs), 42 (96% Cs), 44 (89% Cs), 48 (91% Cs), 49 (98% Cs), 50 (97% Cs), 51 (98% Cs), 54 (97% Cs), 55 (84% Cs), 55 (87% Cs), 56 (74% Cs), 58 (98% Cs), 61 (87% Cs), 61 (82% Cs), 62 (90% Cs), 67 (88% Cs), 73 (68% O), 75 (80% Cs), 75 (62% O), 76 (81% Cs), 84 (64% O), 87 (74% O), 88 (77% O), 88 (54% O), 89 (59% O), 90 (51% O), 92 (78% O), 94 (82% O), 95 (69% O), 95 (90% O), 97 (94% O), 100 (88% O), 102 (84% O), 103 (78% O), 104 (74% O), 106 (82% O), 108 (58% O), 108 (70% O), 109 (88% O), 112 (90% O), 116 (69% O), 129 (63% O), 440 (100% O), 443 (100% O), 444 (100% O), 445 (100% O), 445 (100% O), 447 (100% O), 447 (100% O), 447 (100% O), 610 (78% O), 612 (78% O), 613 (78% O), 613 (79% O), 614 (77% O), 614 (77% O), 615 (78% O), 616 (78% O), 616 (78% O), 618 (79% O), 618 (81% O), 624 (80% O), 993 (100% O), 993 (100% O), 993 (100% O), 993 (100% O), 1104 (54% O), 1110 (54% O), 1112 (55% O), 1113 (54% O), 1113 (54% O), 1114 (54% O), 1115 (54% O), 1130 (55% O), 1142 (55% O), 1146 (54% O), 1157 (54% O), 1163 (54% O). In a polar crystal these are the transverse frequencies.", "Each element's frequency in cm⁻¹, if one of its atoms moved in every primitive cell, all in step, with the other atoms held, as a root mean square over sites and directions: Cs 60, S 814 and O 605. The root mean square of all the frequencies at Γ, with the three acoustic ones as zero, is 552 cm⁻¹."]}, "run_times": {"this_calculation": ["Our DFT code, PBE0 DFPT Γ-point phonons with their ground state (28 atoms, 8 k-points): 32 min on 32 vCPUs (Intel Xeon).", "Our DFT code, r²SCAN DFPT Γ-point phonons with their ground state, 2 runs (28 atoms): 4.8 min (16 k-points) and 6.1 min (8 k-points) on 16 vCPUs.", "Together these used 20 vCPU-hours."]}}